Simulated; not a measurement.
{"formula": "CaIn5O8", "space_group": "F-43m", "property": "Bader charges", "method": {"name": "r²SCAN, with Bader's analysis of the density", "program": "our DFT code", "known_error": "In our tests on over 100 crystals, our DFT code's and VASP's mean charges of an element differed by 0.01 e in the median, and by about 0.3 e at most, in perchlorates, where our DFT code's match a calculation with all the electrons."}, "notes": ["Sites are numbered by element in the order of the structure's list, and are given only where an element's atoms differ by 0.05 e or more.", "A Bader charge is not an oxidation state: in a salt it's usually smaller, and in an alloy it also counts how the atoms share the space.", "Our own script averages the atoms' charges, and gives any maximum of the density on a bond between two like atoms of a non-metal or metalloid to those atoms.", "Electrons between the atoms, as in an electride, count as an atom's unless the density has a maximum there."], "structure": {"cell": {"a": 9.276}, "sites": [["Ca", "4a", 0, 0, 0], ["In", "4c", 0.25, 0.25, 0.25], ["In", "16e", 0.6262, 0.6262, 0.6262], ["O", "16e", 0.386, 0.386, 0.386], ["O", "16e", 0.8608, 0.8608, 0.8608]], "relaxed_in": "r²SCAN", "starting_structure": "a calculated one from the Alexandria database"}, "values": {"mean_charges_e": {"Ca": 1.59, "In": 1.82, "O": -1.33}, "charges_of_unlike_sites_e": {"In1": 1.55, "In2": 1.88}, "mean_basin_volumes_Å3": {"Ca": 13.5, "In": 13.5, "O": 14.8}}, "ground_state": {"method": "r²SCAN", "program": "our DFT code", "energy_above_hull_meV_per_atom": 56, "magnetic_order": "none"}, "notes_on_the_results": {"notes": ["The remaining notes are on the crystal's structure and ground state.", "The ground state's Fermi level lies about 2.3 eV above a gap of about 1.2 eV, with 1 electron between them for every 14 atoms, and about 0.7 eV below a gap of about 0.4 eV, with 1 hole between them for every 14 atoms."]}, "run_times": {"this_property": ["Our DFT code, r²SCAN single point with Bader charges (14 atoms, 432 k-points): 13 s on 4 vCPUs (AMD EPYC)."]}}